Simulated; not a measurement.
{"formula": "Mg2CrNb2O8", "space_group": "C2/c", "property": "magnetic ground state among collinear orders", "method": {"name": "r²SCAN+U (U = 1 eV on Cr)", "program": "dft", "known_error": "On oxides and halides with a U in our tests, it told rightly whether a magnet has a net moment or is an antiferromagnet in 158 of 184, missed measured ordered moments by 0.3 μB on average, and gave an order to 10 of 11 that really have none. Its competing phases and elements may have used one too. Put on one zero, their energies agreed within 0.13 meV per atom in nine of ten, but about one magnetic run in fifty ended in another state."}, "notes": ["The moments are spins alone, and a site's is that within a sphere whose radius is about 0.4 of its atom's shortest bond.", "In our tests on oxides, the gap in r²SCAN with a U missed measured ones by 0.5 eV on average, and was about as often too wide as too narrow."], "caution": "Some of these results are doubtful; see the notes after them.", "structure": {"cell": {"a": 19.036, "b": 5.975, "c": 5.13, "beta": 90.6}, "sites": [["Mg", "8f", 0.2291, 0.1407, 0.2468], ["Cr", "4e", 0, 0.1491, 0.25], ["Nb", "8f", 0.1167, 0.3349, 0.7414], ["O", "8f", 0.0583, 0.1323, 0.5774], ["O", "8f", 0.0719, 0.3882, 0.0745], ["O", "8f", 0.1878, 0.3969, 0.4528], ["O", "8f", 0.1909, 0.1451, 0.8816]], "relaxed_in": "r²SCAN+U (U = 1 eV on Cr)", "starting_structure": "a calculated one from the Materials Project"}, "values": {"magnetic_order": "antiferromagnetic", "kind_of_order_is_decided_in_this_method": true, "net_moment_μB_per_formula_unit": 0.0, "site_moments_μB": {"Cr": [3.01, -3.01]}, "list_of_orders": [{"order": "spins opposed in all of the Cr–Cr pairs at 3.13 Å, all at 4.91 Å and none at 9.89 Å", "energy_meV_per_magnetic_atom": -9.4}, {"order": "the ground state's order (spins opposed in all of the Cr–Cr pairs at 3.13 Å, all at 4.91 Å and all at 9.89 Å)", "energy_meV_per_magnetic_atom": -9.3}, {"order": "spins opposed in all of the Cr–Cr pairs at 3.13 Å, none at 4.91 Å and half at 9.89 Å", "energy_meV_per_magnetic_atom": -9.1}, {"order": "spins opposed in half of the Cr–Cr pairs at 3.13 Å, half at 4.91 Å and half at 9.89 Å", "energy_meV_per_magnetic_atom": -4.9}, {"order": "parallel spins", "energy_meV_per_magnetic_atom": 0}]}, "ground_state": {"method": "r²SCAN+U", "program": "dft", "energy_above_hull_meV_per_atom": 61}, "notes_on_the_results": {"notes": ["By their coarse meshes of k-points, the list's energies can be several meV off.", "The crystal's relaxation began in space group Cc with 26 atoms in the primitive cell, and ended within 0.03 Å of the higher symmetry of space group C2/c.", "Spins are opposed in all of the Cr–Cr pairs at 3.12 Å. The spins form alternating (001) layers, 2.6 Å apart.", "This is the lowest state found from nine collinear starts. The list's distances and energies, per Cr, are from rougher runs with fewer k-points, on the structure relaxed from parallel spins. With the two compared states relaxed and with the full k-points, this state lies 16.1 meV per Cr below parallel spins. The list leaves out further states, from −3.3 up.", "The electrons with a U may settle in several states, and this is the lowest that a search found in this cell."]}}